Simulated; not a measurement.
{"formula": "BaLa2In2O7", "space_group": "P4_2/mnm", "property": "point defect", "of": {"defect": "In on La's site"}, "method": {"name": "r²SCAN supercell at one k-point, searched from several starting structures in PBEsol, relaxed in VASP, given its energies by single points in our DFT code, corrected for its size, and set against HSE06's band edges", "program": "VASP 6.6.1 for the supercells' structures, with our DFT code for their energies, our DFT code for the band edges and the permittivity, and pydefect 0.10.1 for the correction", "known_error": "This sort of defect wasn't checked systematically, but donors' levels deeper than 0.1 eV were 0.4 eV from measured ones on average, and anion vacancies' 0.6 eV; formation energies were 0.5 eV off for Schottky and Frenkel pairs, nearly all in halides, and a like calculation of neutral oxygen vacancies was 0.8 eV off. All those tests but the oxygen vacancies' had VASP's energies for the supercells, and not our DFT code's. The cells weren't relaxed again in our DFT code, which would usually change the energies only slightly."}, "notes": ["An electron that might trap itself beside it wasn't sought. Only the nearest neighbours are listed, so longer bonds may be left out. HSE06 often makes so wide a gap too narrow, by a few tenths of an eV or, in the widest, by over 2 eV, so levels may lie further from one edge or both than is given, and one just inside the true gap may be missed. The edges' error also passes into the formation energies of charged states, and of those with a shallow or localised carrier.", "The remaining notes are on the crystal's structure and ground state.", "The gap in r²SCAN is typically 20 to 30% too narrow, by our tests."], "caution": "Some of these results are doubtful; see the notes after them.", "structure": {"cell": {"a": 5.942, "c": 20.798}, "sites": [["Ba", "4f", 0.2421, 0.2421, 0], ["La", "8j", 0.2257, 0.2257, 0.1846], ["In", "8j", 0.2424, 0.2424, 0.3989], ["O", "4e", 0, 0, 0.0914], ["O", "4e", 0, 0, 0.3679], ["O", "4g", 0.2969, 0.7031, 0], ["O", "8h", 0, 0.5, 0.1131], ["O", "8j", 0.3136, 0.3136, 0.29]], "relaxed_in": "r²SCAN", "starting_structure": "a measured one from the Crystallography Open Database"}, "values": {"host_band_gap_eV": 4.08, "stable_charges": null, "transition_levels": [{"charges": "0/-2", "above_valence_band_eV": 3.28, "below_conduction_band_eV": 0.8}], "formation_energy_with_fermi_level_at_valence_band_top_eV": {"0": 0.87, "-1": 4.69, "-2": 7.44}, "formation_energy_with_fermi_level_in_mid_gap_eV": 0.87, "growth_for_these_energies": {"favours_the_defect": "most", "chemical_potentials_from_elements_at_0_K_eV": {"In": 0.0, "La": -4.62}, "in_equilibrium_with": ["solid LaInO₃ from the Materials Project", "solid BaIn₂O₄ from OQMD"]}, "opposite_growth": {"chemical_potentials_from_elements_at_0_K_eV": {"In": -0.03, "La": -4.38}, "in_equilibrium_with": ["solid BaLaInO₄ (structure by analogy)", "solid La₂O₃ from the Materials Project"], "adds_to_formation_energy_eV": 0.27}}, "ground_state": {"method": "r²SCAN", "program": "our DFT code", "energy_above_hull_meV_per_atom": 0, "magnetic_order": "none"}, "notes_on_the_results": {"notes": ["Charges from +2 to −2 were calculated, in a supercell of 96 atoms whose images lie 8.4 Å apart. There, at one mean-value k-point, away from Γ, VASP relaxed 18 defect structures with PBEsol, and then, with r²SCAN, the best at each charge that the defect held. A relaxation stops, often at its first step in the second functional, once it is predicted to gain under 4 meV more in the first or 8 meV in the second, and that gain is counted. One that runs out of steps may have up to 50 meV left. The size correction (after Kumagai and Oba) uses a static permittivity of 22.", "Aligned by the mean electrostatic potential, HSE06's valence-band top lies 0.65 eV below r²SCAN's, and its conduction-band bottom 0.17 eV above r²SCAN's, whose gap is 3.27 eV with the supercell's settings. Unless it is said below, a deep level stays put while those edges move, so its depth changes by that edge's shift.", "The formation energies and levels are from single points in our DFT code with r²SCAN, at the same k-point, on the structures that VASP relaxed: the perfect cell's and the defect's at charges of +2, 0, −1 and −2, and also as the trapped hole distorts it. The elements' energies are our DFT code's too, as the chemical potentials are. The structures, the spins, the orbitals that decide which states count and the relaxation that follows a capture are VASP's. So are r²SCAN's own gap and band edges above, and the energy by which the perfect crystal traps a carrier, which therefore compares only roughly with the energies here.", "The level (0/−2) takes more than one electron at once (negative U), and there the charge −1 lies 0.54 eV higher.", "At a charge of 0, it has 6 O at 2.12 to 2.64 Å, where La had 7 O at 2.31 to 2.71 Å (of which 1 O is now 3.49 Å away), and lies 0.3 Å off the site. At a charge of −2, it has 2 O at 2.25 to 2.72 Å, where La had 7 O at 2.31 to 2.71 Å (of which 5 O are now 2.79 to 3.15 Å away). At a charge of +1 the defect has the localised hole. 76% of its orbital is on one O, with 7% on another O nearby. The first O's 2 bonds to In, of 2.14 Å, lengthen by 0.12 Å, and its 4 bonds to Ba, of 2.76 to 3.23 Å, change by between −0.03 and +0.13 Å.", "At a charge of +2 it or the atoms near it can rearrange, but the best such structure that was found misses being stable by 0.39 eV where it comes nearest: it has 7 O at 2.26 to 2.40 Å, where La had 7 O at 2.31 to 2.71 Å, and lies 0.4 Å off the site, and one O atom has moved 1.5 Å towards the defect's site, and two O have formed a bond of 1.52 Å.", "The following capture's numbers are only for information, and aren't settled, since the energy of one of its two charges isn't. At a charge of +1 the defect can capture an electron from the conduction-band bottom, which frees 3.66 eV. The atoms then move, by 3.2 amu^½ Å in mass-weighted distance, and give 0.90 eV to phonons, so the emission peaks at 2.75 eV. Of that relaxation, 0.14 eV is the correction for the cell's size, mostly for the ions' polarisation beyond it. The motion and its forces are only those within the cell. By the forces that set off that motion, the phonons' mean energy is 47 meV, and so the Huang–Rhys factor is 19. That makes the band 0.48 eV wide at half its height in the cold, and 0.57 eV at 300 K. The two states' parabolas cross 2.1 eV up, which is the classical barrier to capture without light. Any error in HSE06's gap passes into these energies.", "A hole traps itself beside it by 0.44 eV, and in the perfect crystal by 0.32 eV, both by VASP, so the defect hardly binds it, and the energy and levels at a charge of +1 aren't counted.", "These numbers aren't settled, and are only for information. With the Fermi level at the valence-band top, the formation energy came out at 0.83 eV at a charge of +2 and 0.44 eV at +1. A localised carrier's energy is from an orbital of the distorted cell without it, and moves with its band edge from r²SCAN to HSE06. Counted from the valence-band top, the runs put the level (+1/0) at 0.43 eV.", "O₂ is taken as no richer than at 1000 K and 1 bar, and all else is at 0 K. With the Fermi level less than 0.36 eV below the conduction-band bottom its energy is below zero, so it would form until it had pushed the Fermi level back.", "With two or more holes, this defect may have a lower structure than the search found, since the atoms around it can then bond or move in more ways than were tried. So the values that this is likeliest to change aren't given, and the others are for the structures that were found."]}, "run_times": {"this_property": ["Our DFT code, r²SCAN single point (48 atoms, 16 k-points): 24 s on 4 vCPUs (AMD EPYC).", "Our DFT code, HSE06 single point with band energies (48 atoms, 16 k-points, bands at 1 k-point): 5.1 min on 32 vCPUs (AMD EPYC).", "Our DFT code, r²SCAN single point with band energies (48 atoms, 36 k-points, bands at 4 k-points): 16 s on 16 vCPUs (AMD EPYC).", "Our DFT code, r²SCAN DFPT Γ-point phonons, permittivity and Born charges with their ground state (48 atoms, 16 k-points, further k-points of its own for the field's response): 3.8 min on 16 vCPUs (AMD EPYC).", "pydefect, finite-size charge corrections, 22 runs: 2 to 6 s each on 4 vCPUs, summing to 61 s.", "Our DFT code, r²SCAN single point, 6 runs (96 atoms, 1 k-point): from 29 s to 94 s (spin-polarised, charged cell) on 4 vCPUs (Intel Xeon), summing to 5.7 min.", "Our DFT code, r²SCAN single point with band energies (48 atoms, 36 k-points, bands at 12 k-points): 3.8 min on 4 vCPUs (Intel Xeon).", "Its runs, timed or not, include those on the perfect crystal, and any on an element, but not those behind its hull of competing phases."]}}